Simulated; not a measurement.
{"formula": "CuZnGaSe3", "space_group": "Cm", "property": "lattice thermal conductivity", "of": {"temperature_K": 300}, "method": {"name": "the phonons' Boltzmann equation with three-phonon, four-phonon and isotope scattering, and wave-like tunnelling between branches, on forces from r²SCAN", "program": "The DFT code, phono3py 4.13 and FourPhonon 1.3, with our own scripts for the force constants", "known_error": "In our test of r²SCAN near 300 K on 44 crystals that are bonded in three dimensions, it lay typically 13% above single crystals' measured values and 50% above polycrystals', and one in ten was off by a factor of 2."}, "notes": ["The crystal is taken as perfectly ordered, and any mixing of its elements on one kind of site, as in a solid solution, would usually lower the conductivity, and greatly if their masses differ widely.", "The conductivity is a mean over directions, for the perfect lattice as it is at 0 K, whether or not that survives to this temperature.", "The force constants were fitted to the forces in 244 randomly displaced supercells, with Born charges found by perturbation theory with r²SCAN.", "The strongest bonds set the cubic forces' share, which says little of a loosely held atom.", "The carriers' medians are weighted by the heat that each mode carries, and that of the free path needn't be the product of the other two. These medians follow whichever modes still carry the heat, so more scattering can raise them.", "Branches are counted from the lowest at each wavevector.", "The phonons' mesh has 2,210 wavevectors, and a listed mode's share of the heat is that of all its equivalent wavevectors together. The modes nearest Γ also stand for the longer waves that the mesh misses, so their shares, and those of the lowest frequencies, depend on the mesh.", "Tunnelling between branches is in the conductivity, and is left out of the shares of the heat and of the medians.", "The grains' walls are taken to scatter every phonon. The values by axis within one grain have the bulk crystal's tunnelling.", "An element's sites are numbered in the order in which the structure lists them.", "Wavevectors q are in the reciprocal axes of the conventional cell.", "The remaining notes are on the crystal's structure and ground state.", "r²SCAN puts Cu's and Ag's filled d levels too high, so such a compound's gap is typically 0.6 to 1.1 eV too narrow, and can close."], "values": {"conductivity_W_per_m_K": 8.1, "conductivity_by_axis_W_per_m_K": {"a": 8.0, "b": 8.7, "c": 7.5}, "principal_conductivities_W_per_m_K": [7.5, 8.1, 8.7], "isotopically_pure_conductivity_W_per_m_K": 8.2, "conductivity_in_100_nm_grains_W_per_m_K": 3.7, "conductivity_by_axis_within_one_100_nm_grain_W_per_m_K": {"a": 3.5, "b": 4.3, "c": 3.2}, "frequency_below_which_heat_is_carried_in_100_nm_grains_cm-1": {"50%": 51, "90%": 106}, "percent_of_heat_by_the_lowest_three_branches_in_100_nm_grains": 68, "lattice_thermal_diffusivity_mm2_per_s": 4.6, "isochoric_heat_capacity_MJ_per_m3_K": 1.77, "heat_carriers": {"median_free_path_nm": 130, "median_speed_km_per_s": 2.4, "median_lifetime_ps": 54, "percent_of_heat_capacity_that_carries_half_the_heat": 0.61}, "frequency_below_which_heat_is_carried_cm-1": {"50%": 34, "90%": 80}, "percent_of_heat_by_frequency_cm-1": {"0 to 20": 18, "20 to 40": 41, "40 to 60": 22, "60 to 80": 9, "80 to 100": 4, "100 to 120": 3, "over 120": 3}, "percent_of_heat_by_branch": {"1": 35, "2": 28, "3": 22, "4": 4, "5": 2, "6": 2, "7 to 18": 7}, "modes_that_carry_the_most_heat": [{"branch": 3, "at": "q = (1/5, 0, 0)", "equivalent_wavevectors": 2, "frequency_cm-1": 26, "speed_km_per_s": 4.5, "lifetime_ps": 150, "percent_of_heat": 2.1}, {"branch": 3, "at": "q = (0, 1/17, 0)", "equivalent_wavevectors": 2, "frequency_cm-1": 23, "speed_km_per_s": 4.5, "lifetime_ps": 160, "percent_of_heat": 2.1}, {"branch": 3, "at": "q = (0, 0, 1/13)", "equivalent_wavevectors": 2, "frequency_cm-1": 23, "speed_km_per_s": 4.6, "lifetime_ps": 140, "percent_of_heat": 1.9}, {"branch": 3, "at": "q = (1/5, 1/17, 0)", "equivalent_wavevectors": 4, "frequency_cm-1": 31, "speed_km_per_s": 4.1, "lifetime_ps": 93, "percent_of_heat": 1.8}, {"branch": 1, "at": "q = (0, 1/17, 0)", "equivalent_wavevectors": 2, "frequency_cm-1": 9, "speed_km_per_s": 1.8, "lifetime_ps": 800, "percent_of_heat": 1.7}, {"branch": 2, "at": "q = (0, 0, 1/13)", "equivalent_wavevectors": 2, "frequency_cm-1": 13, "speed_km_per_s": 2.5, "lifetime_ps": 410, "percent_of_heat": 1.6}, {"branch": 3, "at": "q = (1/5, 1/17, −1/13)", "equivalent_wavevectors": 4, "frequency_cm-1": 34, "speed_km_per_s": 4.5, "lifetime_ps": 74, "percent_of_heat": 1.6}, {"branch": 3, "at": "q = (0, 1/17, 1/13)", "equivalent_wavevectors": 4, "frequency_cm-1": 33, "speed_km_per_s": 4.6, "lifetime_ps": 68, "percent_of_heat": 1.6}], "heat_capacity_weighted_anharmonic_linewidth_percent_of_frequency": 1.8, "cubic_forces_at_classical_thermal_displacements_percent_of_harmonic": 21, "four_phonon_percent_of_heat_carrying_phonons_scattering": 13, "tunnelling_percent_of_conductivity": 1}, "structure": {"cell": {"a": 13.153, "b": 3.971, "c": 5.63, "beta": 115.33}, "sites": [["Cu", "2a", 0, 0, 0], ["Zn", "2a", 0.3358, 0, 0.3422], ["Ga", "2a", 0.6635, 0, 0.6838], ["Se", "2a", 0.1636, 0, 0.4212], ["Se", "2a", 0.4996, 0, 0.763], ["Se", "2a", 0.8347, 0, 0.0857]], "relaxed_in": "r²SCAN", "starting_structure": "a calculated one from the Materials Project"}, "ground_state": {"method": "r²SCAN", "program": "dft", "energy_above_hull_meV_per_atom": 15, "magnetic_order": "none"}, "notes_on_the_results": {"notes": ["The direction of the lowest principal value lies 5° from c.", "The conductivity would be 16% higher without four-phonon scattering, and 1% lower in the relaxation-time approximation.", "Our own correction for the longest sound waves, which phono3py's mesh samples poorly, gives 13% of the conductivity.", "By the fitted force constants, the lowest optical mode at Γ is 60 cm⁻¹, moving the atoms mostly along b, with 43% of its kinetic energy on Se (26% on Se2 and 15% on Se3), 36% on Cu and 19% on Zn; and the lowest mode of the waves that double the cell, at the zone-boundary point q = (1, 0, 0), is 43 cm⁻¹, moving the atoms mostly along b, with 50% of its kinetic energy on Se (21% on Se1 and 20% on Se2), 21% on Cu and 18% on Ga.", "A separate calculation of its harmonic spectrum, by frozen waves, found no imaginary mode at its own wavevectors."]}, "run_times": {"this_property": ["Drawing of randomly displaced supercells: 1 s on 4 vCPUs (AMD EPYC).", "r²SCAN single point, 240 runs: from 10 s (18 atoms, 45 k-points) to 71 s (30 atoms, 24 k-points) on 16 vCPUs, summing to 81 min.", "r²SCAN single point, 8 runs (18 atoms, 40 k-points): 38 to 43 s each on 4 vCPUs (AMD EPYC), summing to 5.5 min.", "r²SCAN DFPT permittivity and Born charges with their ground state (6 atoms, 320 k-points, further k-points of its own for the field's response): 58 s on 16 vCPUs (AMD EPYC).", "phono3py and FourPhonon, phonon Boltzmann transport with three-phonon scattering and randomly sampled four-phonon processes, after a fit of force constants to given forces (6 atoms, 2,210 three-phonon q-points): 6.8 min on 16 vCPUs (AMD EPYC).", "Together these used 24 vCPU-hours."]}}